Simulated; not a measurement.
{"formula": "NbCrGe", "space_group": "Pnma", "property": "electric field gradients and quadrupole couplings", "method": {"name": "r²SCAN", "program": "dft", "known_error": "In our tests on 74 crystals, none a known magnet or with a U, 83 quadrupole couplings lay typically 10% from the measured ones, but small ones can be far off, and in four salts with nearly degenerate d orbitals Fe's Mössbauer splittings were mostly 1.6 to 3 times too large."}, "notes": ["The gradients are for atoms at rest. Vzz is the tensor's principal value of largest size. A coupling is the size of eQVzz/h, for the isotope's tabulated quadrupole moment Q (Stone, IAEA, INDC(NDS)-0833, 2021).", "The gradients are those of the magnetic state, whose order, uneven filling of the orbitals or slight distortion can give a site a gradient or an asymmetry that the structure's symmetry forbids. Where it makes a site's atoms differ, the largest is given. An NQR line leaves out the hyperfine field of that order, which would split it.", "The remaining notes are on the crystal's structure and ground state.", "r²SCAN can give a metal moments that are too large, or that the real one lacks, and can choose the wrong order.", "r²SCAN's large moments on Cr made several metals' volumes over 5% too large in our tests."], "caution": "Some of these results are doubtful; see the notes after them.", "values": {"sites": {"Nb": {"Vzz_1e21_V_per_m2": 3.16, "asymmetry": 0.79, "Vzz_axis": "along b", "isotope": "93Nb", "quadrupole_coupling_size_MHz": 24.5, "highest_NQR_line_MHz": 3.87}, "Cr": {"Vzz_1e21_V_per_m2": 2.15, "asymmetry": 0.46, "isotope": "53Cr", "quadrupole_coupling_size_MHz": 7.78, "highest_NQR_line_MHz": 4.02}, "Ge": {"Vzz_1e21_V_per_m2": -1.91, "asymmetry": 0.14, "isotope": "73Ge", "quadrupole_coupling_size_MHz": 9.07, "highest_NQR_line_MHz": 1.51}}}, "structure": {"cell": {"a": 6.4, "b": 3.755, "c": 7.74}, "sites": [["Nb", "4c", 0.0358, 0.25, 0.1738], ["Cr", "4c", 0.1364, 0.25, 0.5553], ["Ge", "4c", 0.2551, 0.25, 0.8641]], "relaxed_in": "r²SCAN", "starting_structure": "a calculated one from the Alexandria database"}, "ground_state": {"method": "r²SCAN", "program": "dft", "energy_above_hull_meV_per_atom": 0, "magnetic_order": "antiferromagnetic"}, "notes_on_the_results": {"notes": ["By Löwdin's projections, Nb's d orbitals hold 4.37 electrons, and dxy + dx²−y² − (dxz + dyz)/2 − dz² is +0.04, with z along the axis of Vzz. These counts move charge from anions to cations, so they compare only between sites with like neighbours, and to about 0.03 electron. A positive imbalance makes Vzz more positive, but uneven p orbitals, which aren't counted, often outweigh it.", "At Cr and Ge, a coarser mesh of k-points may change the gradient by up to a quarter, or by 0.04 × 10²¹ V/m² where it is small."]}, "run_times": {"this_property": ["r²SCAN single point with electric field gradients, 2 runs (12 atoms, spin-polarised): 58 s (480 k-points) and 2.6 min (1,008 k-points) on 16 vCPUs (Intel Xeon).", "r²SCAN single point (12 atoms, 480 k-points, spin-polarised): 1.9 min on 16 vCPUs (Intel Xeon).", "Together these used 87 vCPU-minutes."]}}